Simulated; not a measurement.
{"formula": "Gd2SiI2", "space_group": "P-3m1", "property": "effective masses", "method": {"name": "r²SCAN+rVV10 without spin–orbit coupling or phonons, as the bare bands' conductivity masses, averaged over each edge's carriers at 300 K", "program": "The DFT code and BoltzTraP2 26.3.1", "known_error": "We have no test on magnets, whose masses depend strongly on the functional."}, "notes": ["A carrier's mass is the harmonic mean over directions.", "The distance to the next band is the least at one k-point, among the states within 0.1 eV of the edge.", "The masses are averaged over magnetic domains.", "Spin–orbit coupling on its heavy atoms can change the masses markedly.", "The moments are held in their order, which a real crystal may have lost at 300 K. Another order, even of nearly the same energy, can halve or double a heavy mass.", "The remaining notes are on the crystal's structure and ground state.", "r²SCAN+rVV10 can choose the wrong magnetic order, or give one to a crystal that really has none."], "caution": "The crystal's structure or ground state is in some doubt; see the notes after the results.", "values": {"electron_mass_mₑ": 0.37, "electron_masses_by_direction_mₑ": {"in the ab plane": 0.27, "along c": 1.4}, "electron_density_of_states_mass_mₑ": 1.2, "effective_density_of_conduction_states_at_300_K_per_cm3": 3.2e+19, "distance_to_the_next_conduction_band_of_its_spin_eV": 0.0, "hole_mass_mₑ": 1.3, "hole_masses_by_direction_mₑ": {"in the ab plane": 0.88, "along c": 13}, "hole_density_of_states_mass_mₑ": 2.0, "effective_density_of_valence_states_at_300_K_per_cm3": 7.1e+19, "distance_to_the_next_valence_band_of_its_spin_eV": 0.0}, "structure": {"cell": {"a": 4.239, "c": 10.657}, "sites": [["Gd", "2d", "1/3", "2/3", 0.1482], ["Si", "1a", 0, 0, 0], ["I", "2d", "1/3", "2/3", 0.6627]], "relaxed_in": "r²SCAN+rVV10", "starting_structure": "a calculated one from the Open Quantum Materials Database"}, "ground_state": {"method": "r²SCAN+rVV10", "program": "dft", "energy_above_hull_meV_per_atom": 0, "magnetic_order": "antiferromagnetic"}, "notes_on_the_results": {"notes": ["The magnetic cell is twice as large as the crystal's primitive cell. That folds the bands, so the next band can be the same one, brought from another wavevector.", "The remaining notes are on the crystal's structure and ground state.", "In r²SCAN+rVV10, a gap as narrow as this crystal's is often half the real one, or less."]}, "run_times": {"this_property": ["r²SCAN+rVV10 single point with band energies, 6 runs (10 atoms, 288 k-points, spin-polarised): from 38 s (bands at 50 k-points) to 2.0 min (bands at 320 k-points) on 16 vCPUs (Intel Xeon), summing to 7.7 min.", "BoltzTraP2, band interpolation and Boltzmann transport (10 atoms, 10 bands, 757 irreducible k-points): 30 s on 4 vCPUs (AMD EPYC).", "Together these used 2.1 vCPU-hours."]}}